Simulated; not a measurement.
{"step": "cyclo[C(C(CH)(CH2))CCHC(CH3)CHCH]* → cyclo[C(C(CH)(CH2))CCHC(CH2)CHCH]* + H*", "face": "Ru(10-15)", "about": "Part of a network of reactions for the thermal atomic layer deposition of Ru on itself. The slab was cut from the crystal at rev-vdW-DF2's lattice (a = 2.711, c = 4.276 Å), and is 7.2 Å thick, with its lowest 50% of atoms held. It has narrow (0001) terraces, between steps of both close-packed sorts. In rev-vdW-DF2's tests of this slab with Cl, CO and an adatom, a finer k-mesh than the energies' moved an energy of adsorption by up to 0.01 eV (0.6%), a wider cell (where the site was the same) by 0.01 eV (0.6%), and more held layers by 0.13 eV (7.0%), where the percentages are of those energies' mean size.", "method": "Plane-wave PAW DFT in our DFT code. rev-vdW-DF2 made the structures and vibrations, from starts that learned potentials proposed, and r²SCAN+rVV10, optB88-vdW and RPBE are single points on those structures. optB88-vdW is close kin to rev-vdW-DF2, so their agreement shows little, and RPBE has no dispersion, so it binds large fragments too weakly. A star marks what is adsorbed. Each fragment is alone in its cell on a clean face, where a film that grows is crowded and rough. Energies are electronic, with no zero-point energy unless they say so. The slab is Ru100, with its lowest 50 atoms held, in a cell of 1.69 nm² by 25 Å, with a dipole correction. Its k-mesh is 2×2 shifted for structures and 2×2 shifted for energies, which are extrapolated from a Gaussian smearing of 0.2 eV. Each energy had a search for lower electronic states. rev-vdW-DF2's also tested for a magnet, and the other methods have spin only where it found one. Wavenumbers are with the slab held still, so by the reduced mass the stretch of a bond to one of its atoms is too low, by up to about half where that atom is much the lighter. Reactants and products are each at their lowest found, and apart, from runs that aren't among those timed here. Atoms count as bonded within 1.22 times the sum of their covalent radii plus 0.1 Å, and hollows of different stacking aren't told apart.", "search": "The learned potential PET-MAD began 18 scans and 40 guesses with the bonds half made, and refined the lowest, which it also tried at 24 other places. Another learned potential climbed from 32 copies of the lowest tops. DFT tried 2 of the lowest paths, and a lower one may exist. Moves between sites and conformers are taken to be faster than the step. One calculator jumped between all these structures, which is the likely cause of any warning on its trajectory's energy.", "known_errors": ["Against 15 barriers of small molecules on Ru, Rh, Ir and NiAl, derived from measurements (three are those of functionals that match molecular beams, one of them RPBE), the mean absolute error was 0.41 eV (46% of the mean size) in rev-vdW-DF2, 0.50 (55%) in r²SCAN+rVV10, 0.35 (39%) in optB88-vdW and 0.16 (18%) in RPBE. On average rev-vdW-DF2 put the 7 from the gas 0.56 eV (77%) too low, the 5 splittings on the surface 0.29 eV (31%) too low and the 3 recombinations 0.28 eV (22%) too high. In rev-vdW-DF2, 29 differences between them of over 0.2 eV (0.87 on average) were 58% off, and 86% had the right sign. So rev-vdW-DF2 missed our pass mark (0.2 eV and 25%, with differences under 50% off and 85% right in sign). RPBE met it. Trends between faces are barely tested. No measured case had a halogen, a precursor or a large ligand, or was on Mo or a silicide.", "A random 162 steps were searched again on PET-MAD alone, about three times as hard and from another seed. In rev-vdW-DF2 its top was over 0.1 eV lower (about 14% of a typical barrier) in 24, and that much higher in 11. Only 10 of the lower ones were converged saddles that lead to the products, and those were at most 0.5 eV lower.", "As a test of the program alone, VASP made r²SCAN+rVV10 single points on the same structures for 1099 steps of smaller fragments without spin. Its barriers differed from our DFT code's by a mean 0.004 eV (0.6% of their mean size), and by at most 0.03."], "outcome": "The top is a saddle that was converged on DFT's forces, with a negative curvature along its mode. DFT relaxations from its two sides gave the structures before and after it. Those could stop at 0.05 eV/Å, so either may be a shelf and no true minimum.", "top_above_the_reactants_eV": {"rev-vdW-DF2": 0.61, "r²SCAN+rVV10": 0.59, "optB88-vdW": 0.72, "RPBE": 0.76, "range": "0.17 eV, 25% of their mean size (0.13 eV without RPBE)"}, "reaction_energy_eV": {"rev-vdW-DF2": -0.42, "r²SCAN+rVV10": -0.52, "optB88-vdW": -0.34, "RPBE": -0.27, "range": "0.25 eV, 65% of their mean size (0.18 eV without RPBE)", "signs": "agree"}, "rates": {"about": "By transition-state theory, at kT/h over the highest in free energy of the top and the two sides, with no tunnelling, diffusion or count of equivalent paths. Where two fragments meet, a constant is per site, and is to be multiplied by both coverages. The adsorbate's atoms vibrate harmonically on a rigid slab, with imaginary modes and those under 50 cm⁻¹ raised to that, which understates the entropy of what is loosely bound.", "°C": [200, 300, 400], "forward": {"rev-vdW-DF2_zero_point_change_to_the_top_eV": -0.15, "rev-vdW-DF2_prefactor_over_the_top_at_300_°C_per_s": "3.1e+12", "log10_rate_constant_per_s": {"rev-vdW-DF2": [7.5, 8.4, 9.1], "r²SCAN+rVV10": [7.7, 8.6, 9.2], "optB88-vdW": [6.4, 7.5, 8.3], "RPBE": [5.9, 7.1, 7.9], "range": [1.8, 1.5, 1.3], "range_without_RPBE": [1.3, 1.1, 0.9]}}, "backward": {"rev-vdW-DF2_zero_point_change_to_the_top_eV": 0.0, "rev-vdW-DF2_prefactor_over_the_top_at_300_°C_per_s": "7.5e+12", "log10_rate_constant_per_s": {"rev-vdW-DF2": [1.9, 3.9, 5.2], "r²SCAN+rVV10": [1.1, 3.2, 4.6], "optB88-vdW": [1.6, 3.6, 5.0], "RPBE": [1.9, 3.8, 5.2], "range": [0.8, 0.7, 0.6], "range_without_RPBE": [0.8, 0.7, 0.6]}}}, "in_rev-vdW-DF2": {"apart": {"cyclo[C(C(CH)(CH2))CCHC(CH3)CHCH]*": "C to 2 Ru (×2); C to 1 Ru (×6); C to 3 Ru", "cyclo[C(C(CH)(CH2))CCHC(CH2)CHCH]*": "C to 2 Ru (×2); C to 1 Ru (×7); C to 3 Ru", "H*": "H to 2 Ru"}, "along_the_path": {"before": {"eV_against_the_top_on_the_structures_mesh": -0.6, "parting_C12–H14_Å": 1.1, "bonded": "C to 2 Ru (×2); C to 1 Ru (×6); C to 3 Ru"}, "top": {"eV_against_the_top_on_the_structures_mesh": 0.0, "parting_C12–H14_Å": 1.54, "bonded": "C to 2 Ru (×3); C to 1 Ru (×7); H to 2 Ru"}, "after": {"eV_against_the_top_on_the_structures_mesh": -0.81, "parting_C12–H14_Å": 3.09, "bonded": "C to 2 Ru (×2); C to 1 Ru (×7); C to 3 Ru; H to 3 Ru"}}, "at_the_top": {"bonds_to_the_slab_Å": {"C1–Ru(s)": [2.11, 2.11], "C3–Ru(s)": [2.31], "C4–Ru(s)": [2.19], "C7–Ru(s)": [2.35], "C8–Ru(s)": [2.05, 2.43], "C9–Ru(s)": [2.33], "C11–Ru(s)": [2.09], "C12–Ru(s)": [2.38], "H14–Ru(s)": [1.86, 1.9], "C16–Ru(s)": [2.47, 2.53], "C18–Ru(s)": [2.11]}, "own_bonds_Å": {"C1–C3": 1.48, "C3–C4": 1.44, "C3–C7": 1.49, "C7–C8": 1.46, "C8–C9": 1.45, "C9–C11": 1.47, "C11–C12": 1.46, "C11–C16": 1.44, "C7–C18": 1.46, "C16–C18": 1.43}, "bader_charge_e": -1.26, "bader_charges_e": {"C1": -0.35, "C3": -0.07, "C4": -0.16, "C7": -0.1, "C8": -0.26, "C9": -0.12, "C11": -0.1, "C12": -0.12, "C16": -0.11, "C18": -0.12}, "work_function_eV": {"clean": 4.87, "with_it": 4.24}, "d_band_centre_of_the_bonded_atoms_when_clean_eV": -1.44, "largest_move_of_a_slab_atom_Å": 0.15, "wavenumbers_cm-1": "916i 97 141 207 235 276 283 286 313 340 367 381 429 456 489 540 574 593 608 636 662 680 709 726 740 772 798 840 885 912 927 955 986 1011 1022 1068 1097 1129 1181 1205 1248 1268 1282 1297 1320 1366 1393 1394 1428 2915 2943 2951 2975 3053 3056 3062 3080", "structure_Å": "C1 0.00 0.00 0.64; H2 0.15 -0.91 1.25; C3 -1.30 0.65 0.89; C4 -2.41 -0.08 1.46; H5 -3.16 0.50 2.00; H6 -2.19 -1.06 1.88; C7 -1.38 2.14 0.88; C8 -2.58 2.87 0.53; C9 -2.68 4.27 0.90; H10 -3.68 4.67 1.13; C11 -1.58 4.93 1.61; C12 -1.63 6.35 1.95; H13 -2.64 6.81 1.95; H14 -0.76 7.19 0.99; H15 -1.01 6.68 2.79; C16 -0.39 4.18 1.92; H17 0.34 4.62 2.60; C18 -0.33 2.78 1.67; H19 0.29 2.15 2.31; Ru(s) -0.16 -0.29 -1.44; Ru(s) 1.78 0.81 -0.13; Ru(s) -2.78 -0.15 -0.70; Ru(s) -1.42 2.15 -1.48; Ru(s) -4.08 2.22 -0.70; Ru(s) -2.74 4.53 -1.41; Ru(s) -0.63 5.69 -0.10; Ru(s) -2.03 8.06 -0.13; Ru(s) 0.71 3.29 -0.10"}}, "notes": ["Whatever has over nine atoms other than H is in a wider cell than the rest. Each energy is taken against its own cell's clean slab."], "run_times": ["a search for a fragment's poses with the learned potential PET-MAD (119 atoms): 1,670 s on 16 vCPUs (Intel Xeon).", "a search for a step's saddles with the learned potential PET-MAD (119 atoms): 662 s on 16 vCPUs (Intel Xeon).", "rev-vdW-DF2 search for a saddle and its ends in our DFT code, with the learned potential PET-MAD choosing the steps (119 atoms): 5,458 s on 16 vCPUs (Intel Xeon).", "rev-vdW-DF2 relaxation of a slab in our DFT code (100 atoms): 60 s on 16 vCPUs (AMD EPYC).", "rev-vdW-DF2 single point on a slab in our DFT code, with a search for lower electronic states, 3 runs (100 to 119 atoms): 44 to 1,897 s each on 16 vCPUs (AMD EPYC, Intel Xeon).", "r²SCAN+rVV10 single point on a slab in our DFT code, with a search for lower electronic states, 2 runs (100 to 119 atoms): 226 to 958 s each on 16 vCPUs (AMD EPYC, Intel Xeon).", "optB88-vdW single point on a slab in our DFT code, with a search for lower electronic states, 2 runs (100 to 119 atoms): 54 to 283 s each on 16 vCPUs (AMD EPYC, Intel Xeon).", "RPBE single point on a slab in our DFT code, with a search for lower electronic states, 2 runs (100 to 119 atoms): 59 to 61 s each on 16 vCPUs (Intel Xeon).", "searches for saddles and their ends with a learned potential, and not DFT (119 atoms): 22 s on one shared H100.", "rev-vdW-DF2 force constants of an adsorbate by finite differences in our DFT code, 4 runs (119 atoms): 892 to 1,845 s each on 16 vCPUs (AMD EPYC, Intel Xeon)."]}